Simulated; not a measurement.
{"formula": "Sb2Te", "space_group": "Cmcm", "property": "Bader charges", "method": {"name": "r²SCAN+rVV10, with Bader's analysis of the density", "program": "our DFT code", "known_error": "In our tests on over 100 crystals, our DFT code's and VASP's mean charges of an element differed by 0.01 e in the median, and by about 0.3 e at most, in perchlorates, where our DFT code's match a calculation with all the electrons."}, "notes": ["Sites are numbered by element in the order of the structure's list, and are given only where an element's atoms differ by 0.05 e or more.", "A Bader charge is not an oxidation state: in a salt it's usually smaller, and in an alloy it also counts how the atoms share the space.", "Our own script averages the atoms' charges, and gives any maximum of the density on a bond between two like atoms of a non-metal or metalloid to those atoms.", "Electrons between the atoms, as in an electride, count as an atom's unless the density has a maximum there.", "The values leave out spin–orbit coupling."], "caution": "The crystal's structure or ground state is in some doubt; see the notes after the results.", "structure": {"cell": {"a": 4.396, "b": 13.398, "c": 6.166}, "sites": [["Sb", "4c", 0, 0.0095, 0.25], ["Sb", "4c", 0, 0.6616, 0.25], ["Te", "4c", 0, 0.3356, 0.25]], "relaxed_in": "r²SCAN+rVV10", "starting_structure": "a calculated one from the Alexandria database"}, "values": {"mean_charges_e": {"Sb": 0.14, "Te": -0.29}, "charges_of_unlike_sites_e": {"Sb1": 0.09, "Sb2": 0.2}, "mean_basin_volumes_Å3": {"Sb": 28.8, "Te": 33.1}}, "ground_state": {"method": "r²SCAN+rVV10", "program": "our DFT code", "energy_above_hull_meV_per_atom": 84, "magnetic_order": "none"}, "notes_on_the_results": {"notes": ["The remaining notes are on the crystal's structure and ground state.", "Another structure of this formula, one from the Materials Project in space group P-3m1, whose strongest bonds, judged by their lengths, form layers, lies 80 meV per atom below the crystal."]}, "run_times": {"this_property": ["Our DFT code, r²SCAN+rVV10 single point with Bader charges (6 atoms, 480 k-points): 27 s on 4 vCPUs (AMD EPYC)."]}}